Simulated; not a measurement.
{"formula": "Tl4Ni7(PO4)6", "space_group": "Cm", "property": "refractive index and optical absorption", "method": {"name": "r²SCAN+U by independent particles, moved to HSE06's gap, without excitons, local fields, phonons or spin–orbit coupling", "program": "dft", "known_error": "We have no test on magnets, and in our tests on 54 other crystals with direct gaps over 1.2 eV, it missed the refractive index measured below the gap by 3% on average."}, "notes": ["In a magnet one shift for all transitions is crude, and those within an ion's own shell, which colour many such crystals, are missing. If p, d or f levels of Tl form a band edge, spin–orbit coupling mixes them, which can brighten a weak or forbidden transition, though not one that parity forbids, and can shrink the spread between polarisations.", "Spin–orbit coupling, which is left out, narrows the band gap by an estimated 0.11 eV, and may move the onsets by as much.", "The onsets share the error of HSE06's gap. In our tests on 44 magnetic insulators of 3d metals, HSE06 missed the measured gap, mostly an edge of absorption, by 0.7 eV on average, and was usually too wide.", "The remaining notes are on the crystal's structure and ground state.", "In our tests on oxides of divalent Mn or Ni, the gap in r²SCAN with a U was mostly too narrow, by up to 1.8 eV.", "With spin–orbit coupling a gap in r²SCAN+U is usually too narrow, so it needn't be nearer the real one than the gap without.", "r²SCAN+U can choose the wrong magnetic order, or give one to a crystal that really has none."], "caution": "The crystal's structure or ground state is in some doubt; see the notes after the results.", "structure": {"cell": {"a": 10.744, "b": 14.313, "c": 6.699, "beta": 103.48}, "sites": [["Tl", "2a", 0, 0, 0], ["Tl", "2a", 0.3855, 0, 0.0252], ["Tl", "4b", 0.1794, 0.3856, 0.9708], ["Ni", "2a", 0.3015, 0, 0.5042], ["Ni", "4b", 0.1275, 0.1897, 0.6783], ["Ni", "4b", 0.298, 0.3797, 0.4945], ["Ni", "4b", 0.4666, 0.1965, 0.3186], ["P", "2a", 0.6009, 0, 0.4962], ["P", "2a", 0.9956, 0, 0.4927], ["P", "4b", 0.209, 0.1924, 0.23], ["P", "4b", 0.3841, 0.2004, 0.7706], ["O", "2a", 0.1105, 0, 0.4008], ["O", "2a", 0.4946, 0, 0.6082], ["O", "2a", 0.7382, 0, 0.6413], ["O", "2a", 0.8646, 0, 0.3329], ["O", "4b", 0.1015, 0.4094, 0.3664], ["O", "4b", 0.1068, 0.2032, 0.357], ["O", "4b", 0.1494, 0.1831, 0.0022], ["O", "4b", 0.2875, 0.2841, 0.7182], ["O", "4b", 0.295, 0.1141, 0.7026], ["O", "4b", 0.3024, 0.2797, 0.2778], ["O", "4b", 0.3039, 0.1102, 0.3018], ["O", "4b", 0.4469, 0.1924, 0.9975], ["O", "4b", 0.4868, 0.21, 0.6428], ["O", "4b", 0.4905, 0.4109, 0.6248]], "relaxed_in": "r²SCAN+U (U = 2.4 eV on Ni)", "starting_structure": "a measured one from the Crystallography Open Database"}, "values": {"refractive_index_at_long_wavelengths": 1.91, "electronic_permittivity": 3.65, "refractive_index_at_589_nm": 1.95, "refractive_index_at_589_nm_by_polarisation": {"perpendicular to the ab plane": 1.92, "along b": 1.96, "along a": 1.98}, "birefringence_at_long_wavelengths": 0.047, "birefringence_at_589_nm": 0.058, "abbe_number": 31, "onset_of_direct_absorption_at_1_per_μm_eV": 4.33, "onset_above_band_gap_eV": 0.09, "onset_of_direct_absorption_at_10_per_μm_eV": 4.9, "direct_absorption_at_589_nm_per_μm": 0, "efficiency_of_an_ideal_solar_cell_0.5_μm_thick_by_direct_absorption_percent": 0.0}, "ground_state": {"method": "r²SCAN+U", "program": "dft", "energy_above_hull_meV_per_atom": 5, "magnetic_order": "antiferromagnetic"}, "notes_on_the_results": {"notes": ["Every transition is moved up by 0.81 eV, which makes the least direct gap 4.29 eV, as in HSE06. The band gap in HSE06 is 4.24 eV, and without phonons nothing is absorbed between the two.", "The transition across r²SCAN+U's least direct gap is weak: its Kane energy 2|p|²/m is 0.02 eV, as a mean over polarisations. The first transition at that point whose mean Kane energy is 1 eV or more lies 1.19 eV higher.", "Some polarisation reaches 1 per μm at 4.31 eV, and at 4.41 eV all of them do, a spread of 0.10 eV. The first polarisation lies at 7° from a and the last at 6° from c, 87° apart.", "Up to 11 eV, the mean ε₂, smoothed by 0.1 eV, has peaks of 2.8 at 5.7 eV and 3.8 at 7.7 eV.", "The remaining notes are on the crystal's structure and ground state.", "The ground state's band edges weren't searched for again with spin–orbit coupling, so its gap with that may be too wide."]}, "run_times": {"this_property": ["HSE06 single point with band energies (82 atoms, 6 k-points, bands at 3 k-points, spin-polarised): 3.4 min on 32 vCPUs (AMD EPYC).", "r²SCAN+U single point with independent-particle optics (82 atoms, 48 k-points, 12-point k-mesh for the optics, 645 bands, k·p interpolation between the k-points, spin-polarised): 8.1 min on 16 vCPUs (AMD EPYC).", "r²SCAN+U single point with independent-particle optics (82 atoms, 48 k-points, 1 k-point for the optics, 192 empty bands, spin-polarised): 30 min on 16 vCPUs (AMD EPYC).", "Together these used 12 vCPU-hours."]}}